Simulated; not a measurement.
{"formula": "YBiMg2O6", "space_group": "R3", "property": "lattice thermal conductivity", "of": {"temperature_K": 600}, "method": {"name": "the phonons' Boltzmann equation with three-phonon, four-phonon and isotope scattering, and wave-like tunnelling between branches, on forces from r²SCAN", "program": "The DFT code, phono3py 4.13 and FourPhonon 1.3, with our own scripts for the force constants", "known_error": "In our test of r²SCAN near 300 K on 44 crystals that are bonded in three dimensions, it lay typically 13% above single crystals' measured values and 50% above polycrystals', and one in ten was off by a factor of 2."}, "notes": ["The crystal is taken as perfectly ordered, and any mixing of its elements on one kind of site, as in a solid solution, would usually lower the conductivity, and greatly if their masses differ widely.", "The conductivity is a mean over directions, for the perfect lattice as it is at 0 K, whether or not that survives to this temperature.", "The force constants were fitted to the forces in 142 randomly displaced supercells, with Born charges found by perturbation theory with r²SCAN.", "The strongest bonds set the cubic forces' share, which says little of a loosely held atom.", "The carriers' medians are weighted by the heat that each mode carries, and that of the free path needn't be the product of the other two. These medians follow whichever modes still carry the heat, so more scattering can raise them.", "Branches are counted from the lowest at each wavevector.", "The phonons' mesh has 1,089 wavevectors, and a listed mode's share of the heat is that of all its equivalent wavevectors together. The modes nearest Γ also stand for the longer waves that the mesh misses, so their shares, and those of the lowest frequencies, depend on the mesh.", "Tunnelling between branches is in the conductivity, and is left out of the shares of the heat and of the medians.", "An element's sites are numbered in the order in which the structure lists them.", "Wavevectors q are in the reciprocal axes of the conventional cell.", "The vibrations are calculated without spin–orbit coupling, which can shift them with such heavy atoms.", "The remaining notes are on the crystal's structure and ground state.", "The gap in r²SCAN is typically 20 to 30% too narrow, by our tests."], "values": {"conductivity_W_per_m_K": 3.7, "conductivity_by_axis_W_per_m_K": {"a": 3.7, "b": 3.7, "c": 3.5}, "isotopically_pure_conductivity_W_per_m_K": 3.7, "conductivity_in_100_nm_grains_W_per_m_K": 2.8, "conductivity_by_axis_within_one_100_nm_grain_W_per_m_K": {"a": 2.8, "b": 2.8, "c": 2.6}, "frequency_below_which_heat_is_carried_in_100_nm_grains_cm-1": {"50%": 76, "90%": 155}, "percent_of_heat_by_the_lowest_three_branches_in_100_nm_grains": 86, "lattice_thermal_diffusivity_mm2_per_s": 1.2, "isochoric_heat_capacity_MJ_per_m3_K": 3.17, "heat_carriers": {"median_free_path_nm": 24, "median_speed_km_per_s": 3.2, "median_lifetime_ps": 6.9, "percent_of_heat_capacity_that_carries_half_the_heat": 0.56}, "frequency_below_which_heat_is_carried_cm-1": {"50%": 62, "90%": 129}, "percent_of_heat_by_frequency_cm-1": {"0 to 40": 21, "40 to 60": 27, "60 to 80": 19, "80 to 100": 17, "100 to 120": 6, "120 to 140": 1, "140 to 160": 2, "160 to 180": 2, "over 180": 5}, "percent_of_heat_by_branch": {"1": 28, "2": 33, "3": 29, "4": 2, "5": 2, "6": 2, "7 to 30": 5}, "modes_that_carry_the_most_heat": [{"branch": 3, "at": "q = (1/11, 0, 0)", "equivalent_wavevectors": 6, "frequency_cm-1": 41, "speed_km_per_s": 6.2, "lifetime_ps": 20, "percent_of_heat": 7.2}, {"branch": 2, "at": "q = (1/11, 0, 0)", "equivalent_wavevectors": 6, "frequency_cm-1": 24, "speed_km_per_s": 3.7, "lifetime_ps": 31, "percent_of_heat": 4.0}, {"branch": 1, "at": "q = (1/11, 0, 0)", "equivalent_wavevectors": 6, "frequency_cm-1": 21, "speed_km_per_s": 3.3, "lifetime_ps": 32, "percent_of_heat": 3.2}, {"branch": 3, "at": "q = (0, 0, 1/3)", "equivalent_wavevectors": 2, "frequency_cm-1": 44, "speed_km_per_s": 5.5, "lifetime_ps": 24, "percent_of_heat": 3.1}, {"branch": 1, "at": "q = (0, 1/11, 1/3)", "equivalent_wavevectors": 6, "frequency_cm-1": 34, "speed_km_per_s": 3.3, "lifetime_ps": 27, "percent_of_heat": 2.8}, {"branch": 3, "at": "q = (1/11, 0, 1/3)", "equivalent_wavevectors": 6, "frequency_cm-1": 60, "speed_km_per_s": 5.6, "lifetime_ps": 8.1, "percent_of_heat": 2.4}, {"branch": 2, "at": "q = (0, 1/11, 1/3)", "equivalent_wavevectors": 6, "frequency_cm-1": 36, "speed_km_per_s": 3.5, "lifetime_ps": 20, "percent_of_heat": 2.4}, {"branch": 3, "at": "q = (1/11, 1/11, 0)", "equivalent_wavevectors": 6, "frequency_cm-1": 69, "speed_km_per_s": 5.7, "lifetime_ps": 8.4, "percent_of_heat": 2.1}], "heat_capacity_weighted_anharmonic_linewidth_percent_of_frequency": 3.5, "cubic_forces_at_classical_thermal_displacements_percent_of_harmonic": 22, "four_phonon_percent_of_heat_carrying_phonons_scattering": 6, "tunnelling_percent_of_conductivity": 12}, "structure": {"cell": {"a": 5.406, "c": 14.452}, "sites": [["Y", "3a", 0, 0, 0], ["Bi", "3a", 0, 0, 0.4885], ["Mg", "3a", 0, 0, 0.2814], ["Mg", "3a", 0, 0, 0.7844], ["O", "9b", 0.0056, 0.3105, 0.884], ["O", "9b", 0.028, 0.635, 0.0545]], "relaxed_in": "r²SCAN", "starting_structure": "a calculated one from the Alexandria database"}, "ground_state": {"method": "r²SCAN", "program": "dft", "energy_above_hull_meV_per_atom": 25, "magnetic_order": "none"}, "notes_on_the_results": {"notes": ["The conductivity would be 5% higher without four-phonon scattering, and unchanged in the relaxation-time approximation.", "Our own correction for the longest sound waves, which phono3py's mesh samples poorly, gives 13% of the conductivity.", "The grains' walls are taken to scatter every phonon. The conductivity in grains includes 0.45 W/(m K) of tunnelling, which was calculated again with the walls' scattering added to the modes' widths. The values by axis within one grain include tunnelling.", "Tunnelling isn't calculated again for the mean values without four-phonon scattering and with one isotope of each element, but is held at 0.44 W/(m K).", "By the fitted force constants, the lowest optical mode at Γ is 166 cm⁻¹, moving the atoms mostly along c, with 58% of its kinetic energy on Y, 25% on Bi and 14% on Mg; and the lowest mode of the waves that double the cell, at q = (1/2, 0, 1/2), is 90 cm⁻¹, with 48% of its kinetic energy on Bi, 26% on O (17% on O2) and 19% on Y. A mode can be low because its atoms are heavy, so these shares needn't show which atom is held most loosely.", "A separate calculation of its harmonic spectrum, by frozen waves, found no imaginary mode at its own wavevectors."]}, "run_times": {"this_property": ["Drawing of randomly displaced supercells: 2 s on 4 vCPUs (AMD EPYC).", "r²SCAN single point, 116 runs: from 10 s (30 atoms, 12 k-points) to 25 s (50 atoms, 2×2×2 k-mesh) on 4 vCPUs (AMD EPYC), summing to 32 min.", "r²SCAN single point, 30 runs (50 atoms): from 7 s (9 k-points) to 12 s (12 k-points) on 16 vCPUs (AMD EPYC), summing to 4.0 min.", "r²SCAN DFPT permittivity and Born charges with their ground state (10 atoms, 5×5×5 k-mesh, further k-points of its own for the field's response): 13 s on 16 vCPUs (AMD EPYC).", "phono3py and FourPhonon, phonon Boltzmann transport with three-phonon scattering and randomly sampled four-phonon processes, after a fit of force constants to given forces (10 atoms, 1,089 three-phonon q-points): 4.8 min on 16 vCPUs (AMD EPYC).", "Together these used 4.5 vCPU-hours."]}}